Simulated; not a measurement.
{"film": "amorphous In₂O₃", "defect": "an oxygen vacancy", "method": "Plane-wave PAW DFT in VASP 6.6.1, with the potentials In_d, Ga_d_GW, Zn, O and H, at 450 eV, in a periodic amorphous cell of about 72 metal atoms, made self-consistent at the one k-point (¼, ¼, ¼). Each run begins with a rough one in PBEsol, which in a charged cell gives a BRMIX warning, as it starts from neutral atoms. Every run is a single point at a structure that r²SCAN relaxed in our DFT code, in a cell that a learned potential had quenched. A defect's structure is a minimum from a search about one site. It needn't be the lowest there, nor its charge the stable one. The cell has one defect for about 100 O, and a uniform background cancels any charge. Its O are matched to the perfect film's by the least movement, which also names any vacant site, and a distance from the defect is from the nearest of that site and its H. r²SCAN and LAK are meta-GGAs, and HSE06 is a screened hybrid. A quadrupole coupling, as NMR sees it, is C_Q = eQV_zz/h, where V_zz is the largest principal value in size of the electric field gradient at the nucleus, with the atoms at rest and no spin. η is that tensor's asymmetry, from 0 to 1, and near 1 the sign of C_Q means little. Q is 2.85783 for ²H, −25.58 for ¹⁷O, 772 for ¹¹⁵In, 107 for ⁷¹Ga and 122 for ⁶⁷Zn, in mb (Pyykkö, Mol. Phys. 116, 1328, 2018), the last good to 8%. The cores are frozen, so their polarisation is left out. The atoms described are any H, any hydroxyl's O, the nearest metal to any H on metal and, where electrons are trapped, the nearby metal or pair of metals whose spheres gain most s electrons in r²SCAN. Beside an H, those must also match the metals that hold the electrons in our DFT code. If that leaves no O or no metal, the most changed one is added, which is that within 4 Å whose 1s level the defect moves most, up or down. In, Ga and Zn count as bonded to O within 2.65, 2.35 and 2.5 Å, and to H within 2.45, 2.2 and 2.25, and H to O within 1.3.", "film's_making": "The film is modelled by 7 cubic, periodic and stoichiometric cells of 180 atoms, with no surface and no hydrogen of their own. A learned potential cooled each from a melt, at 30 K/ps from 1,900 to 700 K, at no pressure. Most compositions were cooled more slowly, but those like this one then tend to crystallise. 5 more of this film's cells were dropped for beginning to crystallise. r²SCAN relaxed the cells to zero pressure, though a cube keeps a shear stress of about 1 GPa, and aged them: it put a vacancy (neutral, and +2) or a proton at each O, or a hydride beside each metal atom, relaxed, undid that and relaxed again, and kept any form that was over 0.04 eV lower with no O–O or metal–metal bond. A wider search can still find lower ones. A sputtered or ALD film isn't made so, and its structure may differ.", "known_errors": "Against PySCF's r²SCAN with all electrons in 11 small molecules, the gradients at In, Ga and Zn were on average 10 to 12% too small with the usual potentials, and 2 to 4% with semicore ones, which free the next s and p shells. With either they were about 4% too small at O, and 3% too large at H. In four cells of amorphous InGaZnO₄, semicore potentials raised In's by 10%, Ga's by 9% and Zn's by 4%. No value here is corrected for that. In five defects' cells with the usual potentials, a cutoff of 600 eV or four k-points moved an element's in r²SCAN by under 1% on average. No larger cell was tried, and no second code has repeated a film.", "lab_check": "Against seven measured couplings of Zn, Ga and O in crystalline oxides and hydroxides, r²SCAN's median miss was 20%, which misses our bar of 15%, LAK's 20% and HSE06's 18%. r²SCAN's were 20 to 26% too small at three Ga, 43% at the one Zn, and up to 17% too large at three O. With semicore potentials, which we tried afterwards, its median miss was 18%. We found none at In or H, or in a film.", "series": "Quadrupole couplings: oxygen vacancies in amorphous In₂O₃", "cell": {"name": "cell 4, site 104", "atoms_with_no_defect": "In72 O108", "side_Å": 13.44, "film's_density_g/cm³": 6.77}, "charge": "+2", "metals_about_the_vacant_site_in_the_perfect_film": "In4", "atoms_within_4_Å_of_the_defect_or_described_below,_by_their_numbers_in_this_cell,_xyz_in_Å": "the vacant site: 0.00 0.00 0.00; O 146: 1.36 0.42 -1.41; In 48: 0.86 2.06 -0.08; O 176: 1.41 0.83 1.61; In 42: -2.35 -0.44 -0.11; In 25: 1.95 -1.33 -0.48; O 168: -1.49 -1.38 1.77; In 30: 0.34 -0.78 2.57; O 88: -1.68 -1.49 -1.84; O 144: -1.00 2.70 -0.75; O 99: -2.56 1.08 1.33; O 91: 1.67 -2.05 1.60; O 82: 0.65 -2.96 -0.78; O 126: -3.26 1.16 -1.32; O 103: 3.86 -0.59 -0.06; O 92: 0.73 3.56 1.46; O 134: -0.40 0.70 3.85; In 66: -1.97 2.29 -2.55; O 162: 2.15 3.06 -1.36", "nuclei": [{"nucleus": "¹⁷O of atom 176", "is": "the most changed O within 4 Å", "neighbours_(and_how_many_O_each_metal_has)": "In at 2.16 Å (5 O), In at 2.16 Å (5 O), In at 2.23 Å (5 O), In at 2.28 Å (5 O)", "from_the_defect_Å": 2.29, "in_the_perfect_film": "In at 2.14 Å (5 O), In at 2.14 Å (5 O), In at 2.15 Å (5 O), In at 2.23 Å (5 O)", "moved_from_there_Å": 0.37, "in_the_perfect_film_in_r²SCAN": {"C_Q_MHz": -1.65, "η": 0.55}, "C_Q_MHz": {"r²SCAN": 1.46, "LAK": 1.4, "HSE06": 1.52}, "η": {"r²SCAN": 0.38, "LAK": 0.3, "HSE06": 0.47}}, {"nucleus": "¹¹⁵In of atom 42", "is": "the most changed metal within 4 Å", "neighbours": "O at 2.11, 2.13, 2.13, 2.20 and 2.27 Å; nearest metal In at 3.19 Å", "from_the_defect_Å": 2.39, "in_the_perfect_film": "O at 2.16, 2.17, 2.19, 2.21, 2.30 and 2.36 Å; nearest metal In at 3.29 Å", "moved_from_there_Å": 0.18, "in_the_perfect_film_in_r²SCAN": {"C_Q_MHz": 190, "η": 0.52}, "C_Q_MHz": {"r²SCAN": -218, "LAK": -214, "HSE06": -235}, "η": {"r²SCAN": 0.48, "LAK": 0.47, "HSE06": 0.49}}], "other_atoms_within_4_Å": {"columns": "the atom (and its neighbours), its distance from the defect in Å, C_Q in MHz in the perfect film in r²SCAN, the same here in r²SCAN, LAK and HSE06, and η here in r²SCAN", "rows": ["O 146 (In3) 2.00 2.62 4.10 3.77 4.29 0.33", "In 48 (5 O) 2.23 69 122 118 128 0.52", "In 25 (5 O, was 6 O) 2.41 164 -197 -195 -207 0.91", "O 168 (In4) 2.69 2.16 3.53 3.36 3.69 0.30", "In 30 (5 O) 2.71 265 -202 -200 -212 0.42", "O 88 (In3) 2.91 6.00 6.35 5.90 6.64 0.70", "O 144 (In3) 2.97 6.11 6.02 5.65 6.29 0.12", "O 99 (In3) 3.08 4.37 4.66 4.31 4.92 0.27", "O 91 (In4) 3.09 -1.83 -1.67 -1.58 -1.75 0.86", "O 82 (In4) 3.14 0.89 1.67 1.51 1.79 0.27", "O 126 (In4) 3.71 -1.86 -1.73 -1.57 -1.87 0.32", "O 103 (In3, was In4) 3.91 -2.10 3.97 3.53 4.32 0.83", "O 92 (In4) 3.92 -2.28 -1.78 -1.62 -1.91 0.83", "O 134 (In4) 3.94 -2.00 -2.37 -2.25 -2.51 0.10", "In 66 (5 O) 3.95 152 134 132 140 0.92", "O 162 (In4) 3.98 -2.18 -0.76 0.69 -0.87 0.91"]}, "run_times": ["r²SCAN ground state, with core levels and field gradients, in VASP, 2 runs (179 to 180 atoms): 721 to 857 s each on 16 vCPUs (AMD EPYC, Intel Xeon).", "LAK ground state, with core levels and field gradients, in VASP (179 atoms): 672 s on 16 vCPUs (Intel Xeon).", "HSE06 ground state, with core levels and field gradients, in VASP (179 atoms): 3,676 s on 16 vCPUs (AMD EPYC)."]}